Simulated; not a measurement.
{"formula": "BiIrTe", "space_group": "P2_1/c", "property": "electric field gradients and quadrupole couplings", "method": {"name": "r²SCAN+rVV10", "program": "dft", "known_error": "These runs use's own PAW data, which differ from the ground state's."}, "notes": ["Spin–orbit coupling is left out, which can move the gradients at and beside Bi, Ir and Te. In our tests it moved some heavy elements' by next to nothing, and Bi's in Bi₂Se₃ by over half."], "caution": "Some of these results are doubtful; see the notes after them.", "values": {"sites": {"Bi": {"Vzz_1e21_V_per_m2": 72.5, "asymmetry": 0.09, "Vzz_axis": "towards a neighbouring Te", "isotope": "209Bi", "quadrupole_coupling_size_MHz": 740, "highest_NQR_line_MHz": 123}, "Ir": {"Vzz_1e21_V_per_m2": -6.1, "asymmetry": 0.75, "isotope": "191Ir", "quadrupole_coupling_size_MHz": 120, "highest_NQR_line_MHz": 65.5}, "Te": {"Vzz_1e21_V_per_m2": -7.6, "asymmetry": 0.41}}}, "structure": {"cell": {"a": 6.806, "b": 6.533, "c": 6.808, "beta": 105.6}, "sites": [["Bi", "4e", 0.1378, 0.1383, 0.3628], ["Ir", "4e", 0.259, 0.507, 0.253], ["Te", "4e", 0.3582, 0.6296, 0.641]], "relaxed_in": "r²SCAN+rVV10", "starting_structure": "a calculated one from the Alexandria database"}, "ground_state": {"method": "r²SCAN+rVV10", "program": "dft", "energy_above_hull_meV_per_atom": 18, "magnetic_order": "none"}, "notes_on_the_results": {"notes": ["The gradients are for atoms at rest. Vzz is the tensor's principal value of largest size. A coupling is the size of eQVzz/h, for the isotope's tabulated quadrupole moment Q (Stone, IAEA, INDC(NDS)-0833, 2021, and for Bi arXiv:2503.19488).", "Among the atoms of Bi, Vzz lies along 2 different directions.", "By Löwdin's projections in the DFT code, Bi's p orbital along the axis of Vzz holds 0.87 electrons, and the two across it 1.15 each on average. These counts move charge from anions to cations, so they compare only between sites with like neighbours, and to about 0.03 electron. In our tests such counts followed large changes of a gradient, but not always those of about 10%.", "The gradient at Ir is less sure than the known error says.", "At Ir and Te, a coarser mesh of k-points may change the gradient by up to a quarter, or by 0.04 × 10²¹ V/m² where it is small.", "The remaining notes are on the crystal's structure and ground state.", "The crystal lies 18 meV per atom above another structure of this formula, one from the Materials Project in space group P2_13.", "Spin–orbit coupling takes the ground state's density of states at the Fermi level from 0.13 to 0.09 per eV per atom."]}, "run_times": {"this_property": ["r²SCAN+rVV10 single point with electric field gradients (12 atoms, 640 k-points): 28 s on 16 vCPUs (Intel Xeon).", "r²SCAN+rVV10 single point with electric field gradients on a coarser k-mesh as a check (12 atoms, 288 k-points): 69 s on 4 vCPUs (Intel Xeon).", "r²SCAN+rVV10 single point (12 atoms, 288 k-points): 23 s on 16 vCPUs (Intel Xeon).", "Together these used 18 vCPU-minutes."]}}